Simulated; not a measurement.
{"material": "amorphous SiO₂/largely crystalline HfO₂ with an oxide layer of 75% Nb and 25% Y", "family": "dipole layers between amorphous silica and largely crystalline hafnia", "design": {"dopant": "Y", "codopant": "Nb", "share": 75}, "added_cations_1e14_per_cm2": {"Nb": 5.44, "Y": 1.81}, "method": "Learned potentials made this structure. NEP89 quenched the two films, and PET-MAD relaxed them, and then, with every mass set to 25 u, melted the middle of the stack at 5000 K, held it at 3200 K for 4.5 ps, cooled it to 1400 K in 9 ps and then to 100 K, and relaxed it. r²SCAN at 500 eV (PAW, Γ point, dipole correction) then relaxed it for up to 12 steps, towards 0.12 eV/Å. Atoms tagged 0 stayed where the potentials put them, and those tagged 2 moved as one body. The undoped stacks' and crystalline oxides' values were calculated beforehand in the DFT code, with the same PAW files. A threshold shift is the vacuum step of a blank, which is the same stack with a layer of HfO₂, less this stack's.", "check_against_measurements": "This method missed its check: for six elements, differences between mean shifts were 0.32 V off, where 0.25 was allowed and predicting no change gives 0.44. That supports a large change's direction, and not its size. The other quantities are unchecked. No measured shift was compared for Nb. Measured with Y alone, in other stacks: −0.14 V for 0.1 nm of its oxide, and −0.22 V for 0.7 nm (Zheng et al., IEEE Transactions on Electron Devices, 2022).", "limits": "There is no silicon channel, gate metal or fixed charge, and the layer was put at the interface by hand. The potentials have no explicit long-range electrostatics. PET-MAD's energies favour large dipoles more than r²SCAN's do, so it probably exaggerates differences between layers. The slab's free faces can set its gap. The melt's height is fixed by an assumed volume for each oxide, which the added thickness mostly repeats.", "note": "This is one small glass. Its step scatters from glass to glass by 0.6 to 1.2 V, depending on the layer, so only the mean of many is a prediction. A state's shares are as the DFT code divides it among the atoms, and another division would give other shares.", "zero_of_the_shifts": "The blank only adds HfO₂ to HfO₂, which should shift nothing, yet its vacuum step lies 0.26 ± 0.05 V from that of the stack with no layer, for an unknown cause. So the zero of these shifts is unsure by about that much, and those from the blank were mostly more negative than the measured ones. This layer's mean shift is negative from the blank and positive from the stack with no layer, so the calculation doesn't show which way it moves a threshold.", "threshold_shift_of_all_cells_V": {"mean": -0.268, "standard_error": 0.062, "cells": 126, "mean_from_the_stack_with_no_layer": 0.007}, "r2SCAN": {"vacuum_step_hafnia_less_silica_eV": -1.388, "slab_gap_eV": 3.584, "highest_filled_state_shares": {"O": 0.96, "Si": 0.0, "Hf": 0.04, "Nb": 0.0, "Y": 0.0}, "lowest_empty_state_shares": {"O": 0.32, "Si": 0.0, "Hf": 0.05, "Nb": 0.63, "Y": 0.0}, "threshold_shift_V": -0.453, "largest_force_left_eV_per_angstrom": 0.047, "dopants": {"Nb": {"effective_coordination_number": 4.51, "oxygen_bond_angstrom": 1.9, "share_of_its_oxygens_on_Si": 0.24, "share_of_its_oxygens_on_Hf": 0.48}, "Y": {"effective_coordination_number": 5.13, "oxygen_bond_angstrom": 2.24, "share_of_its_oxygens_on_Si": 0.4, "share_of_its_oxygens_on_Hf": 0.3}}, "Si_O_Si_bridges": 42, "oxygens_on_one_Si": 12, "O_O_bonds": 0}, "structure_from_the_learned_potentials": {"cell_angstrom": [10.5, 10.5, 30.0], "elements": "O Si O Si O O Si Si O Si O Si O O O O Si O O O O Si Si O O O Si O O O O O Si O O O O Si O O O O Si O O Si Si Si O O O Si O O Si O O O O O O Si Si O O O O O Si Si Si Si O Hf O O Hf O O O Hf Hf O O O Hf O Hf O Hf O O Hf O O O O Hf O O O O O Hf Hf O O Hf Hf O O Hf Hf O Hf O O Hf O O O O O O O O Hf O Hf O Hf O O O O O O Hf O O O Hf Hf Hf O O O O Nb O O O O O O Nb O O Nb Nb Nb Y Y O O O O Nb O O", "tags": "00111000011111000101011110011001010101110110101111110011011000000000001111222222211212111121222212111111212122222222212111122221112212121111211111111111111111111111111111", "positions_angstrom": [[10.264, 2.8, 5.518], [2.263, 7.018, 7.062], [2.948, 7.716, 18.623], [8.138, 1.732, 11.006], [3.946, 7.312, 10.912], [3.798, 2.827, 8.307], [10.419, 5.594, 7.558], [8.931, 3.667, 6.027], [3.517, 6.931, 6.059], [4.093, 7.049, 17.628], [5.294, 1.662, 10.052], [3.897, 2.381, 9.825], [5.327, 3.621, 13.266], [5.135, 9.672, 10.862], [2.628, 7.058, 8.643], [5.298, 7.05, 7.883], [6.586, 6.3, 8.476], [8.955, 1.298, 12.312], [7.691, 7.498, 8.54], [8.77, 6.59, 10.718], [1.378, 5.684, 6.879], [1.671, 0.13, 14.009], [5.039, 8.259, 11.628], [9.15, 2.376, 9.937], [0.587, 0.225, 11.012], [4.754, 1.205, 6.366], [3.985, 2.627, 6.703], [7.447, 0.415, 10.352], [0.066, 3.405, 14.075], [5.816, 10.239, 8.337], [1.142, 0.468, 6.148], [4.555, 8.435, 13.185], [9.658, 3.0, 8.588], [2.374, 1.008, 12.748], [2.437, 2.69, 6.155], [1.209, 2.946, 11.274], [10.167, 6.987, 8.334], [7.262, 6.256, 11.248], [3.672, 3.634, 10.808], [0.64, 0.613, 17.362], [7.506, 3.908, 5.241], [1.481, 8.245, 10.624], [5.924, 0.196, 9.884], [3.308, 9.922, 7.458], [7.108, 2.888, 11.438], [5.055, 7.336, 6.296], [0.574, 9.453, 10.009], [9.058, 7.507, 9.404], [6.43, 5.685, 9.961], [7.285, 5.261, 12.484], [9.541, 8.951, 9.903], [2.328, 4.148, 11.6], [1.452, 8.335, 6.554], [1.031, 9.946, 8.555], [2.49, 7.016, 10.263], [2.793, 1.235, 10.142], [5.306, 8.948, 6.072], [1.967, 5.608, 10.935], [6.515, 7.626, 11.683], [5.923, 6.235, 5.43], [10.247, 4.506, 8.74], [1.723, 9.815, 7.133], [6.281, 4.722, 6.002], [6.855, 5.044, 7.491], [4.933, 3.802, 6.074], [8.547, 2.899, 7.41], [9.44, 5.187, 6.337], [0.447, 2.175, 8.003], [0.943, 2.064, 6.434], [4.836, 10.209, 7.031], [1.664, 1.383, 11.276], [6.824, 3.73, 12.805], [0.17, 0.549, 14.143], [9.158, 1.539, 20.726], [0.579, 6.455, 24.696], [0.574, 8.897, 24.758], [9.329, 2.509, 24.335], [2.325, 6.504, 22.737], [4.075, 6.454, 24.694], [2.326, 1.257, 22.753], [2.325, 7.75, 24.326], [5.861, 6.513, 20.671], [9.192, 8.336, 19.152], [9.326, 9.229, 22.944], [4.057, 0.066, 21.096], [5.828, 2.509, 24.335], [0.032, 5.994, 15.951], [5.843, 1.344, 20.667], [6.938, 10.003, 16.872], [2.315, 1.445, 20.651], [5.823, 6.508, 22.737], [7.826, 3.146, 13.931], [0.578, 5.092, 23.219], [2.326, 3.975, 22.938], [7.577, 8.897, 24.759], [0.577, 3.654, 24.754], [5.938, 10.31, 19.248], [9.326, 7.753, 24.328], [7.73, 5.5, 21.104], [0.457, 0.143, 21.05], [7.327, 2.676, 20.626], [0.768, 7.954, 20.464], [2.413, 2.639, 18.827], [0.383, 9.544, 19.12], [4.076, 10.344, 23.235], [0.472, 5.405, 21.093], [9.329, 6.505, 22.74], [2.361, 6.724, 20.584], [7.578, 10.345, 23.238], [5.828, 3.98, 22.94], [7.578, 1.212, 24.712], [2.327, 2.507, 24.336], [0.576, 10.344, 23.236], [9.33, 3.975, 22.936], [7.58, 5.091, 23.217], [0.58, 1.21, 24.712], [4.074, 8.895, 24.756], [9.301, 6.808, 20.626], [4.078, 1.209, 24.711], [5.42, 7.745, 18.414], [4.153, 7.86, 20.816], [0.63, 2.647, 20.748], [4.012, 5.298, 21.036], [5.828, 9.233, 22.948], [7.58, 3.654, 24.75], [5.827, 1.261, 22.753], [5.826, 7.751, 24.326], [8.975, 1.524, 15.796], [7.293, 8.749, 18.452], [9.215, 3.076, 19.178], [4.076, 5.091, 23.219], [2.325, 9.23, 22.945], [7.617, 0.235, 21.195], [9.327, 1.256, 22.754], [2.233, 5.202, 19.236], [7.575, 6.457, 24.69], [7.861, 4.698, 17.454], [0.579, 4.089, 19.342], [9.871, 5.808, 18.882], [2.833, 3.008, 15.937], [4.076, 3.652, 24.752], [4.005, 4.087, 19.263], [2.468, 1.417, 17.095], [4.09, 9.363, 19.418], [9.326, 0.459, 18.986], [0.513, 8.361, 17.408], [4.108, 0.32, 17.557], [4.084, 2.575, 20.755], [9.624, 1.844, 17.478], [5.5, 1.614, 15.492], [2.3, 10.395, 19.252], [7.244, 7.868, 20.358], [5.892, 4.945, 19.38], [2.556, 4.036, 13.187], [7.569, 1.958, 17.752], [3.249, 7.985, 14.473], [8.053, 7.565, 16.982], [2.612, 6.375, 14.311], [7.258, 3.68, 18.725], [5.908, 1.004, 17.12], [9.791, 6.968, 17.282], [1.491, 4.576, 15.16], [3.903, 2.378, 14.107], [2.696, 0.489, 15.205], [4.099, 5.474, 17.537], [5.415, 2.603, 18.514], [0.341, 3.29, 17.293], [9.387, 2.066, 14.011], [3.963, 7.893, 16.219], [1.808, 9.019, 13.833]]}, "structure_after_r2SCAN": {"cell_angstrom": [10.5, 10.5, 30.0], "elements": "O Si O Si O O Si Si O Si O Si O O O O Si O O O O Si Si O O O Si O O O O O Si O O O O Si O O O O Si O O Si Si Si O O O Si O O Si O O O O O O Si Si O O O O O Si Si Si Si O Hf O O Hf O O O Hf Hf O O O Hf O Hf O Hf O O Hf O O O O Hf O O O O O Hf Hf O O Hf Hf O O Hf Hf O Hf O O Hf O O O O O O O O Hf O Hf O Hf O O O O O O Hf O O O Hf Hf Hf O O O O Nb O O O O O O Nb O O Nb Nb Nb Y Y O O O O Nb O O", "tags": "00111000011111000101011110011001010101110110101111110011011000000000001111222222211212111121222212111111212122222222212111122221112212121111211111111111111111111111111111", "positions_angstrom": [[10.264, 2.8, 5.518], [2.263, 7.018, 7.062], [2.958, 8.585, 18.735], [8.121, 1.78, 11.029], [3.922, 7.318, 10.936], [3.798, 2.827, 8.307], [10.419, 5.594, 7.558], [8.931, 3.667, 6.027], [3.517, 6.931, 6.059], [4.14, 7.883, 17.822], [5.226, 1.687, 10.079], [3.837, 2.438, 9.852], [5.213, 3.789, 13.102], [5.106, 9.682, 10.836], [2.628, 7.058, 8.643], [5.298, 7.05, 7.883], [6.586, 6.3, 8.476], [8.954, 1.437, 12.36], [7.691, 7.498, 8.54], [8.78, 6.624, 10.719], [1.378, 5.684, 6.879], [1.625, 0.545, 14.23], [5.026, 8.28, 11.616], [9.14, 2.364, 9.929], [0.555, 0.289, 11.037], [4.754, 1.205, 6.366], [3.985, 2.627, 6.703], [7.403, 0.462, 10.402], [-0.127, 3.657, 14.086], [5.816, 10.239, 8.337], [1.142, 0.468, 6.148], [4.585, 8.507, 13.18], [9.658, 3.0, 8.588], [2.236, 1.287, 12.856], [2.437, 2.69, 6.155], [1.095, 3.053, 11.267], [10.167, 6.987, 8.334], [7.273, 6.281, 11.242], [3.543, 3.72, 10.794], [0.595, 1.456, 17.675], [7.506, 3.908, 5.241], [1.511, 8.344, 10.64], [5.89, 0.236, 9.886], [3.308, 9.922, 7.458], [7.081, 2.943, 11.409], [5.055, 7.336, 6.296], [0.567, 9.52, 10.024], [9.065, 7.53, 9.396], [6.446, 5.686, 9.963], [7.328, 5.289, 12.485], [9.548, 8.976, 9.897], [2.185, 4.287, 11.543], [1.452, 8.335, 6.554], [1.031, 9.946, 8.555], [2.47, 7.09, 10.247], [2.73, 1.313, 10.224], [5.306, 8.948, 6.072], [1.833, 5.709, 10.826], [6.5, 7.641, 11.659], [5.923, 6.235, 5.43], [10.247, 4.506, 8.74], [1.723, 9.815, 7.133], [6.281, 4.722, 6.002], [6.855, 5.044, 7.491], [4.933, 3.802, 6.074], [8.547, 2.899, 7.41], [9.44, 5.187, 6.337], [0.447, 2.175, 8.003], [0.943, 2.064, 6.434], [4.836, 10.209, 7.031], [1.578, 1.495, 11.332], [6.745, 3.787, 12.758], [0.064, 0.729, 14.306], [9.106, 2.41, 20.885], [0.512, 7.406, 24.874], [0.507, 9.848, 24.936], [9.262, 3.46, 24.513], [2.258, 7.455, 22.916], [4.008, 7.405, 24.873], [2.259, 2.208, 22.932], [2.258, 8.701, 24.505], [5.808, 7.452, 20.849], [9.141, 9.196, 19.364], [9.259, 10.18, 23.123], [4.026, 0.988, 21.268], [5.761, 3.46, 24.514], [-0.148, 6.743, 16.08], [5.768, 2.284, 20.84], [6.831, 10.95, 17.059], [2.249, 2.328, 20.82], [5.756, 7.459, 22.915], [7.621, 3.141, 13.962], [0.511, 6.042, 23.398], [2.259, 4.926, 23.116], [7.51, 9.848, 24.938], [0.51, 4.604, 24.932], [5.884, 11.253, 19.416], [9.259, 8.704, 24.506], [7.697, 6.422, 21.263], [0.324, 1.058, 21.183], [7.295, 3.593, 20.797], [0.741, 8.853, 20.625], [2.34, 3.506, 18.974], [0.3, 10.406, 19.262], [4.009, 11.294, 23.414], [0.418, 6.3, 21.271], [9.262, 7.456, 22.919], [2.312, 7.619, 20.749], [7.511, 11.296, 23.416], [5.761, 4.93, 23.119], [7.511, 2.162, 24.891], [2.26, 3.458, 24.514], [0.509, 11.294, 23.414], [9.263, 4.926, 23.114], [7.513, 6.042, 23.395], [0.513, 2.161, 24.89], [4.008, 9.846, 24.934], [9.281, 7.682, 20.799], [4.011, 2.16, 24.889], [5.422, 8.644, 18.61], [4.081, 8.771, 20.992], [0.586, 3.556, 20.925], [3.944, 6.228, 21.225], [5.761, 10.184, 23.126], [7.513, 4.605, 24.928], [5.76, 2.212, 22.932], [5.759, 8.702, 24.505], [9.0, 1.96, 15.976], [7.281, 9.705, 18.658], [9.18, 3.918, 19.332], [4.009, 6.042, 23.397], [2.258, 10.18, 23.123], [7.545, 1.165, 21.372], [9.26, 2.207, 22.933], [2.182, 6.07, 19.422], [7.508, 7.407, 24.869], [7.834, 5.807, 17.83], [0.538, 4.945, 19.483], [9.912, 6.692, 19.054], [2.607, 3.811, 16.016], [4.009, 4.603, 24.93], [3.951, 4.977, 19.489], [2.376, 2.266, 17.246], [4.043, 10.265, 19.587], [9.114, 1.291, 19.099], [0.422, 9.153, 17.58], [4.002, 1.208, 17.793], [3.978, 3.486, 20.976], [9.497, 2.637, 17.596], [5.218, 2.527, 15.775], [2.231, 11.203, 19.515], [7.162, 8.818, 20.558], [5.838, 5.786, 19.673], [2.327, 4.419, 13.139], [7.504, 3.057, 17.691], [3.373, 8.269, 14.6], [8.0, 8.532, 17.165], [2.604, 6.696, 14.627], [7.238, 4.615, 18.951], [5.81, 1.937, 17.348], [9.684, 7.778, 17.425], [1.08, 5.123, 15.183], [3.665, 2.995, 14.21], [2.494, 1.254, 15.388], [4.161, 6.304, 17.821], [5.401, 3.455, 18.813], [0.186, 4.095, 17.344], [9.291, 2.238, 14.081], [4.107, 8.531, 16.305], [2.005, 9.461, 14.19]]}, "run_times": ["melt and quench of 2 cells with the learned potential PET-MAD, 64 runs (170 atoms): 3,307 to 7,091 s each on 4 vCPUs (AMD EPYC, Intel Xeon).", "r²SCAN relaxation, 127 runs (170 atoms): 112 to 1,051 s each on 16 vCPUs (AMD EPYC, Intel Xeon).", "HSE06 single point, 4 runs (170 atoms): 429 to 949 s each on 16 vCPUs (AMD EPYC, Intel Xeon)."]}